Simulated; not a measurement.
{"material": "amorphous SiO₂/largely crystalline HfO₂ with an oxide layer of 50% Ce and 50% Gd, at 10.9×10¹⁴ cations/cm²", "family": "thinner and thicker dipole layers between amorphous silica and largely crystalline hafnia", "design": {"dopant": "Ce", "codopant": "Gd", "share": 50, "cations": 12}, "added_cations_1e14_per_cm2": {"Ce": 5.44, "Gd": 5.44}, "method": "Learned potentials made this structure. NEP89 quenched the two films, and PET-MAD relaxed them, and then, with every mass set to 25 u, melted the middle of the stack at 5000 K, held it at 3200 K for 4.5 ps, cooled it to 1400 K in 9 ps and then to 100 K, and relaxed it. r²SCAN in VASP at 420 eV (PAW, Γ point, dipole correction) then relaxed it for up to 12 steps, towards 0.12 eV/Å. Atoms tagged 0 stayed where the potentials put them, and those tagged 2 moved as one body. A threshold shift is the vacuum step of a blank, which is the same stack with a layer of HfO₂, less this stack's. The learned potential is poor for open 4f shells, so it melted Y in place of Gd, and only the DFT relaxation tells the two apart. There Gd is trivalent, with its 4f electrons held in the core, so their levels are left out of the gap. Our DFT code has no PAW file of Eu, Gd or Yb with 4f in the core, so VASP calculated these cells. The undoped ones are our DFT code's. The blank's layer has as many cations as this one. What HSE06 adds to the blank is taken from a blank with eight. No cell was tested for whether bonds still join the silica to the hafnia.", "check_against_measurements": "At this dose the method failed its check. With La, Al and Y, mean shifts from the blank were 0.37 V off, where predicting no shift gives 0.29, though the three came out in the measured order. From the stack with no layer, which wasn't the check's zero, they were 0.20 V off. The measured values were interpolated or scaled from other doses, and the other elements and quantities are unchecked at this one. No measured shift was compared for Ce. Measured with Gd alone, in other stacks: about −0.35 V from a cap of unknown dose, though +0.11 V without the gate's silicon overlayer (Caraveo-Frescas et al., Applied Physics Letters, 2012).", "limits": "There is no silicon channel, gate metal or fixed charge, and the layer was put at the interface by hand. The potentials have no explicit long-range electrostatics. PET-MAD's energies favour large dipoles more than r²SCAN's do, so it probably exaggerates differences between layers. The slab's free faces can set its gap. The melt's height is fixed by an assumed volume for each oxide, which the added thickness mostly repeats.", "note": "This is one small glass. Its step scatters from glass to glass by 0.6 to 1.2 V, depending on the layer, so only the mean of many is a prediction. A state's shares are of its weight inside VASP's PAW spheres, and another division would give other shares.", "zero_of_the_shifts": "The blank only adds HfO₂ to HfO₂, which should shift nothing, yet its vacuum step lies 0.41 ± 0.05 V from that of the stack with no layer, for an unknown cause. So the zero of these shifts is unsure by about that much, and those from the blank were mostly more negative than the measured ones.", "threshold_shift_of_all_cells_V": {"mean": -0.702, "standard_error": 0.07, "cells": 125, "mean_from_the_stack_with_no_layer": -0.285}, "r2SCAN": {"vacuum_step_hafnia_less_silica_eV": -1.694, "slab_gap_eV": 1.166, "highest_filled_state_shares": {"Si": 0.0, "O": 0.93, "Hf": 0.0, "Ce": 0.02, "Gd": 0.05}, "lowest_empty_state_shares": {"Si": 0.0, "O": 0.01, "Hf": 0.0, "Ce": 0.99, "Gd": 0.0}, "threshold_shift_V": 0.037, "largest_force_left_eV_per_angstrom": 1.638, "dopants": {"Ce": {"effective_coordination_number": 5.43, "oxygen_bond_angstrom": 2.264, "share_of_its_oxygens_on_Si": 0.35, "share_of_its_oxygens_on_Hf": 0.42}, "Gd": {"effective_coordination_number": 5.16, "oxygen_bond_angstrom": 2.292, "share_of_its_oxygens_on_Si": 0.35, "share_of_its_oxygens_on_Hf": 0.46}}, "Si_O_Si_bridges": 40, "oxygens_on_one_Si": 16, "O_O_bonds": 0}, "structure_from_the_learned_potentials": {"cell_angstrom": [10.5, 10.5, 31.0], "elements": "Si O Si Si Si O O O O Si O O Si O O O O O Si O O Si O O Si Si O Si O Si O O O O Si O O Si O Si O O O Si Si O Si Si Si O Si O O O Si O O O O O O O O Si O O O O O Si O O Hf O Hf O O O O O O Hf O O O Hf Hf O Hf O O Hf Hf Hf O O Hf O Hf O O Hf Hf Hf O Hf O O O Hf O O Hf Hf Hf O O O O O O Hf O O Hf O O O O O O O O O O Hf O O Hf Hf O O O O O O Ce O O O O Gd Gd O O Gd Ce Gd O O O O O Gd Ce O Gd O O O O O O Ce Ce O Ce", "tags": "000010011100010000011100110110011101101110000110110000111001101111001000221212122212212122222111211121122122221122122121122111222221111112111111111111111111111111111111111111111", "positions_angstrom": [[8.664, 9.329, 6.362], [10.185, 8.838, 6.301], [7.684, 6.596, 6.215], [7.259, 2.282, 8.641], [6.187, 5.281, 14.954], [2.057, 10.131, 6.283], [5.978, 1.662, 7.847], [3.62, 5.538, 12.567], [3.246, 8.337, 12.651], [2.758, 2.367, 9.224], [9.453, 3.037, 5.368], [3.985, 9.291, 7.758], [4.941, 5.082, 6.388], [8.18, 0.048, 12.091], [10.035, 4.465, 7.617], [1.264, 8.725, 8.347], [8.048, 9.364, 7.882], [1.68, 3.224, 8.414], [7.469, 8.053, 8.681], [2.0, 9.538, 17.939], [3.488, 7.343, 9.631], [8.952, 0.726, 10.83], [6.226, 5.941, 5.872], [8.746, 0.332, 5.752], [5.264, 4.356, 9.319], [5.199, 5.803, 12.145], [8.416, 2.32, 7.526], [8.195, 10.079, 13.689], [4.104, 3.233, 9.525], [5.539, 1.998, 6.301], [4.389, 0.881, 6.031], [9.64, 8.303, 12.28], [8.727, 6.016, 11.712], [7.822, 1.406, 9.882], [3.386, 0.126, 7.072], [2.089, 1.876, 10.582], [0.882, 5.056, 10.086], [2.026, 5.938, 6.236], [9.689, 10.378, 14.254], [4.697, 8.785, 12.019], [6.744, 3.712, 9.151], [6.88, 1.986, 5.378], [7.811, 8.13, 5.614], [4.512, 8.522, 9.059], [0.859, 4.606, 8.531], [1.483, 8.955, 10.94], [5.413, 0.509, 14.19], [1.22, 8.806, 6.725], [1.064, 2.094, 11.826], [5.388, 5.223, 10.66], [9.922, 4.499, 5.988], [8.8, 5.603, 5.593], [1.813, 5.718, 7.836], [5.887, 7.891, 8.541], [9.025, 7.419, 11.044], [1.37, 3.463, 12.577], [4.748, 9.357, 10.474], [4.932, 5.23, 7.992], [3.539, 5.602, 5.77], [9.868, 10.188, 9.911], [4.813, 1.879, 13.662], [0.9, 5.006, 5.472], [10.21, 7.498, 9.888], [0.435, 8.977, 9.722], [7.789, 8.103, 10.246], [10.018, 1.835, 11.364], [4.967, 3.49, 6.077], [1.839, 7.519, 5.982], [0.715, 1.863, 17.882], [8.409, 1.913, 5.954], [7.998, 6.759, 7.829], [3.024, 1.074, 8.316], [6.237, 5.302, 24.106], [7.349, 3.552, 23.816], [4.668, 0.079, 21.47], [10.07, 0.05, 23.618], [0.782, 1.749, 21.984], [7.68, 1.803, 25.63], [0.757, 0.064, 19.987], [4.871, 1.8, 25.582], [10.069, 3.545, 23.614], [3.573, 0.049, 25.205], [0.953, 5.402, 17.976], [2.101, 0.049, 23.813], [7.351, 0.054, 23.816], [2.081, 8.928, 20.237], [0.986, 1.799, 24.095], [8.448, 6.687, 20.248], [0.987, 8.799, 24.098], [2.429, 8.8, 25.627], [2.428, 1.802, 25.621], [8.825, 3.549, 25.203], [0.987, 5.298, 24.096], [10.194, 3.402, 21.468], [6.417, 5.205, 18.182], [5.789, 6.962, 20.013], [6.238, 8.804, 24.104], [8.632, 0.251, 19.784], [9.956, 7.234, 21.453], [1.155, 6.901, 13.347], [4.821, 0.052, 23.622], [4.511, 7.083, 21.523], [2.802, 0.318, 16.386], [8.824, 0.052, 25.205], [7.682, 5.3, 25.632], [2.111, 1.574, 19.585], [10.123, 1.8, 25.574], [4.872, 5.301, 25.58], [2.1, 7.049, 23.814], [6.235, 1.803, 24.105], [2.304, 2.024, 15.488], [3.449, 2.031, 21.167], [3.574, 7.048, 25.206], [3.571, 3.549, 25.205], [9.884, 0.096, 21.494], [10.068, 7.048, 23.614], [4.871, 8.799, 25.577], [6.036, 5.268, 21.948], [2.428, 5.299, 25.626], [7.441, 2.037, 18.218], [2.557, 4.759, 15.234], [8.827, 7.05, 25.206], [7.681, 8.806, 25.631], [8.78, 1.8, 21.751], [4.597, 3.57, 21.575], [3.415, 5.235, 21.372], [4.82, 7.05, 23.621], [10.123, 5.298, 25.571], [4.82, 3.55, 23.622], [2.1, 3.551, 23.809], [10.123, 8.795, 25.574], [1.262, 3.497, 20.029], [0.793, 8.827, 21.943], [5.918, 8.795, 21.926], [3.42, 8.787, 21.772], [1.956, 5.484, 19.749], [0.452, 5.351, 21.791], [7.349, 7.053, 23.821], [7.314, 1.83, 20.301], [7.069, 5.245, 20.081], [3.472, 4.75, 18.452], [8.534, 3.836, 20.355], [5.839, 3.404, 19.991], [0.707, 7.321, 19.814], [1.834, 9.355, 15.276], [7.859, 8.528, 14.146], [0.948, 9.467, 13.222], [5.678, 3.97, 15.741], [5.943, 1.828, 22.023], [5.55, 7.382, 12.116], [1.582, 0.91, 12.838], [9.298, 0.79, 17.809], [9.323, 6.557, 13.711], [8.777, 8.88, 21.599], [3.385, 1.911, 17.961], [7.213, 8.786, 19.991], [2.037, 6.628, 11.019], [3.173, 3.222, 13.743], [9.982, 7.148, 15.8], [6.055, 0.203, 20.057], [2.868, 7.193, 16.677], [6.011, 5.046, 13.325], [9.265, 9.153, 17.44], [5.559, 3.148, 17.718], [2.997, 6.867, 14.568], [5.291, 9.856, 13.042], [7.818, 7.901, 16.209], [6.327, 8.218, 17.796], [3.368, 10.439, 19.911], [5.209, 6.545, 15.445], [7.702, 5.824, 15.182], [7.046, 0.474, 14.501], [3.234, 7.235, 19.711], [0.726, 7.934, 17.205], [1.876, 3.692, 17.0], [4.585, 0.075, 15.579], [4.783, 6.754, 17.861]]}, "structure_after_r2SCAN": {"cell_angstrom": [10.5, 10.5, 31.0], "elements": "Si O Si Si Si O O O O Si O O Si O O O O O Si O O Si O O Si Si O Si O Si O O O O Si O O Si O Si O O O Si Si O Si Si Si O Si O O O Si O O O O O O O O Si O O O O O Si O O Hf O Hf O O O O O O Hf O O O Hf Hf O Hf O O Hf Hf Hf O O Hf O Hf O O Hf Hf Hf O Hf O O O Hf O O Hf Hf Hf O O O O O O Hf O O Hf O O O O O O O O O O Hf O O Hf Hf O O O O O O Ce O O O O Gd Gd O O Gd Ce Gd O O O O O Gd Ce O Gd O O O O O O Ce Ce O Ce", "tags": "000010011100010000011100110110011101101110000110110000111001101111001000221212122212212122222111211121122122221122122121122111222221111112111111111111111111111111111111111111111", "positions_angstrom": [[8.664, 9.329, 6.362], [10.185, 8.838, 6.301], [7.684, 6.596, 6.215], [7.259, 2.282, 8.641], [6.616, 5.118, 14.54], [2.057, 10.131, 6.283], [5.978, 1.662, 7.847], [3.798, 5.465, 12.276], [3.311, 8.55, 12.664], [2.791, 2.402, 9.234], [9.453, 3.037, 5.368], [3.985, 9.291, 7.758], [4.941, 5.082, 6.388], [8.588, 0.169, 12.137], [10.035, 4.465, 7.617], [1.264, 8.725, 8.347], [8.048, 9.364, 7.882], [1.68, 3.224, 8.414], [7.469, 8.053, 8.681], [2.525, 9.415, 17.621], [3.543, 7.316, 9.547], [8.983, 0.807, 10.701], [6.226, 5.941, 5.872], [8.746, 0.332, 5.752], [5.337, 4.354, 9.257], [5.369, 5.857, 11.916], [8.416, 2.32, 7.526], [8.169, 10.406, 13.734], [4.17, 3.245, 9.504], [5.539, 1.998, 6.301], [4.389, 0.881, 6.031], [9.642, 8.04, 12.398], [8.948, 5.771, 11.557], [7.7, 1.313, 9.864], [3.386, 0.126, 7.072], [2.18, 2.175, 10.725], [0.865, 5.012, 10.088], [2.026, 5.938, 6.236], [9.555, 10.576, 14.611], [4.748, 8.915, 11.975], [6.821, 3.731, 9.126], [6.88, 1.986, 5.378], [7.811, 8.13, 5.614], [4.512, 8.522, 9.059], [0.859, 4.606, 8.531], [1.437, 9.01, 10.957], [5.45, 0.782, 13.879], [1.22, 8.806, 6.725], [0.831, 2.207, 11.704], [5.554, 5.401, 10.424], [9.922, 4.499, 5.988], [8.8, 5.603, 5.593], [1.813, 5.718, 7.836], [5.887, 7.891, 8.541], [9.047, 7.284, 11.073], [0.96, 3.531, 12.631], [4.726, 9.406, 10.42], [4.932, 5.23, 7.992], [3.539, 5.602, 5.77], [9.871, 10.226, 9.829], [4.892, 2.049, 13.087], [0.9, 5.006, 5.472], [10.219, 7.525, 9.897], [0.423, 9.005, 9.71], [7.812, 7.986, 10.264], [9.932, 2.112, 10.918], [4.967, 3.49, 6.077], [1.839, 7.519, 5.982], [1.298, 1.635, 17.261], [8.409, 1.913, 5.954], [7.998, 6.759, 7.829], [3.024, 1.074, 8.316], [6.96, 5.381, 23.528], [8.072, 3.631, 23.237], [5.441, 0.097, 20.902], [10.793, 0.129, 23.04], [1.499, 1.88, 21.367], [8.403, 1.882, 25.051], [1.492, 0.147, 19.591], [5.594, 1.878, 25.003], [10.792, 3.624, 23.035], [4.296, 0.128, 24.626], [1.476, 5.539, 17.574], [2.824, 0.128, 23.234], [8.074, 0.133, 23.238], [2.77, 9.013, 19.7], [1.708, 1.878, 23.516], [9.151, 6.675, 19.721], [1.71, 8.878, 23.519], [3.152, 8.879, 25.049], [3.151, 1.881, 25.042], [9.548, 3.628, 24.624], [1.71, 5.377, 23.517], [10.823, 3.479, 20.907], [7.035, 5.262, 17.588], [6.478, 7.003, 19.44], [6.961, 8.882, 23.526], [9.343, 0.357, 19.207], [10.622, 7.321, 20.919], [1.507, 6.684, 12.912], [5.544, 0.131, 23.043], [5.242, 7.187, 20.973], [2.918, 0.526, 16.213], [9.547, 0.131, 24.626], [8.405, 5.379, 25.053], [2.769, 1.676, 19.346], [10.846, 1.879, 24.996], [5.594, 5.38, 25.002], [2.822, 7.128, 23.235], [6.958, 1.882, 23.526], [2.543, 2.202, 15.12], [4.158, 2.138, 20.742], [4.297, 7.127, 24.627], [4.294, 3.628, 24.626], [10.532, 0.144, 20.942], [10.791, 7.127, 23.036], [5.594, 8.878, 24.999], [6.761, 5.326, 21.382], [3.151, 5.378, 25.048], [8.116, 2.072, 17.619], [2.832, 4.828, 14.808], [9.55, 7.129, 24.627], [8.404, 8.885, 25.053], [9.478, 1.882, 21.215], [5.345, 3.659, 21.041], [4.116, 5.287, 20.84], [5.543, 7.129, 23.042], [10.846, 5.376, 24.992], [5.543, 3.629, 23.044], [2.823, 3.63, 23.231], [10.846, 8.874, 24.995], [1.838, 3.575, 19.396], [1.487, 8.878, 21.424], [6.649, 8.858, 21.357], [4.157, 8.864, 21.218], [2.589, 5.587, 19.324], [1.158, 5.41, 21.21], [8.072, 7.132, 23.243], [8.052, 1.885, 19.713], [7.726, 5.305, 19.47], [4.025, 4.828, 17.971], [9.196, 3.874, 19.763], [6.531, 3.466, 19.428], [1.381, 7.403, 19.33], [1.769, 9.629, 15.16], [7.642, 8.932, 14.073], [0.769, 9.354, 13.231], [6.074, 3.803, 15.267], [6.69, 1.888, 21.443], [5.519, 7.455, 12.112], [1.07, 0.88, 12.629], [9.861, 0.678, 17.062], [10.087, 5.618, 13.362], [9.471, 8.949, 20.963], [3.841, 2.06, 17.582], [8.001, 8.838, 19.178], [2.04, 6.679, 10.83], [3.176, 3.22, 13.246], [10.443, 7.125, 15.215], [6.764, 0.273, 19.443], [3.32, 7.282, 16.178], [6.262, 5.026, 12.941], [9.571, 8.896, 17.177], [6.093, 3.032, 17.239], [3.48, 6.855, 14.204], [5.435, 10.019, 12.858], [8.214, 7.64, 15.651], [6.752, 8.282, 17.208], [4.057, 10.56, 19.425], [5.78, 6.433, 15.13], [8.198, 5.499, 14.649], [7.04, 0.982, 14.21], [3.896, 7.268, 19.239], [1.085, 7.92, 16.81], [2.309, 3.734, 16.668], [4.652, 0.433, 15.273], [5.301, 6.772, 17.38]]}, "run_times": ["melt and quench of 2 cells with the learned potential PET-MAD, 64 runs (177 atoms): 2,506 to 5,642 s each on 4 vCPUs (AMD EPYC, Intel Xeon).", "r²SCAN relaxation in VASP, 128 runs (177 atoms): 2,319 to 20,330 s each on 16 vCPUs (AMD EPYC, Intel Xeon).", "HSE06 single point in VASP, 4 runs (177 atoms): 1,984 to 5,320 s each on 16 vCPUs (AMD EPYC)."]}